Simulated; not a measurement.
{"formula": "Ba2NiH4", "space_group": "C2/c", "property": "spin–orbit splittings at the band edges", "method": {"name": "r²SCAN with spin–orbit coupling", "program": "dft", "known_error": "In our tests on 11 semiconductors with no atom heavier than tellurium, r²SCAN's split-off energies were typically 5% under the measured ones (in Carrier and Wei, arXiv:cond-mat/0403409), while its gaps are usually too narrow, and its spin splittings have had only one test against measurement (Sakano et al., arXiv:1205.3005)."}, "notes": ["The bands, and so the gap, were made self-consistent with spin–orbit coupling, with no atom moved.", "The crystal has an inversion, which with time reversal keeps every level twofold, so no band's spins are split.", "Coordinates of k are in the reciprocal axes of the conventional cell."], "structure": {"cell": {"a": 16.724, "b": 7.829, "c": 8.034, "beta": 109.34}, "sites": [["Ba", "4e", 0, 0.0036, 0.25], ["Ba", "4e", 0, 0.4896, 0.25], ["Ba", "8f", 0.245, 0.4996, 0.4226], ["Ni", "8f", 0.1163, 0.2687, 0.5821], ["H", "8f", 0.0146, 0.2427, 0.5227], ["H", "8f", 0.1296, 0.4747, 0.5977], ["H", "8f", 0.1342, 0.2324, 0.4002], ["H", "8f", 0.1643, 0.178, 0.7667]], "relaxed_in": "r²SCAN", "starting_structure": "a guess, made by putting other elements into another crystal's structure, and relaxing or resizing it with learned potentials"}, "values": {"r²SCAN_gap_without_the_coupling_eV": 0.71, "r²SCAN_gap_with_the_coupling_eV": 0.7, "valence_top_at": "zone-boundary point k = (1, 0, 0)", "conduction_bottom_at": "Γ", "valence_spin_splitting_meV": 0, "valence_spin_splitting_coefficient_α_eV_Å": 0, "conduction_spin_splitting_meV": 0, "conduction_spin_splitting_coefficient_α_eV_Å": 0}, "ground_state": {"method": "r²SCAN", "program": "dft", "energy_above_hull_meV_per_atom": 39, "magnetic_order": "none"}, "notes_on_the_results": {"notes": ["Without the coupling, neither edge is a threefold level that lies clear of the other bands, so no split-off energy is given.", "The remaining notes are on the crystal's structure and ground state.", "At its size, the gap in r²SCAN is typically 20 to 40% too narrow, by our tests, and can be under half the real one."]}, "run_times": {"this_property": ["r²SCAN+SOC single point with band energies (28 atoms, 32 k-points, with a search for the band edges over many further k-points): 45 s on 16 vCPUs (Intel Xeon)."]}}